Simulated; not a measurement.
{"layers_of": "NH2", "formula": "H2N", "series": "Only the coverage changes.", "face": "γ-TiAl(110)", "about": "Part of a network of reactions for the thermal atomic layer deposition of TiAl on itself. The slab was cut from the crystal at rev-vdW-DF2's lattice (a = 2.808, c = 4.064 Å), and is 8.4 Å thick, with its lowest 57% of atoms held and Al outermost. Its indices are those of the usual four-atom cell, whose a is √2 times that one. In rev-vdW-DF2 it had the lowest surface energy, by only 1 to 3%, of 8 endings of 5 low-index faces that aren't polar, each in its smallest cell, at chemical potentials midway between those of the film's equilibria with its two neighbouring solids. In rev-vdW-DF2's tests of this slab with Cl, CO and an adatom, a finer k-mesh than the energies' moved an energy of adsorption by up to 0.02 eV (1.3%), a wider cell (where the site was the same) by 0.02 eV (1.4%), and more held layers by 0.09 eV (6.0%), where the percentages are of those energies' mean size. The film is taken to be this form of the crystal, though it may grow in another, or be amorphous. The clean slab has no moment in rev-vdW-DF2, but r²SCAN+rVV10 has a magnetic state that is 5 meV an atom lower, which isn't used.", "method": "Plane-wave PAW DFT in our DFT code. rev-vdW-DF2 made the structures and vibrations, from starts that learned potentials proposed, and r²SCAN+rVV10, optB88-vdW and RPBE are single points on those structures. optB88-vdW is close kin to rev-vdW-DF2, so their agreement shows little. RPBE has no dispersion, so it binds large fragments too weakly, to the slab and to each other. A star marks what is adsorbed. Energies are electronic, with no zero-point energy unless they say so. PET-MAD ran with D3 dispersion. The slab is Al48Ti36, with its lowest 48 atoms held, in a cell of 1.37 nm² by 25 Å, with a dipole correction. Its k-mesh is 2×2 shifted for structures and 3×3 for energies, which are extrapolated from a Gaussian smearing of 0.2 eV. Each energy had a search for lower electronic states. rev-vdW-DF2's also tested for a magnet, and the other methods have spin only where it found one. Each layer is the lowest that was found with every copy whole and touching the slab, and with no atom of the slab over about 1.8 Å from its site. It has to repeat with the cell, so an order that doesn't fit is missed. Copies may not come within bonding distance, of about 1.25 single bonds, except by metal, Si or B atoms, or as bare P. Nothing here tests a layer against breaking up, or against a compound of the film.", "known_errors": ["Against 9 binding energies of H, O and small molecules on Ru, Rh and Ir, derived from measurements, the mean absolute error was 0.33 eV (29% of the mean size) in rev-vdW-DF2, 0.49 (43%) in r²SCAN+rVV10, 0.33 (29%) in optB88-vdW and 0.29 (25%) in RPBE. In rev-vdW-DF2, all of them were too strong. RPBE's error is mostly that of NH₃ and two alkanes, which it binds too weakly or not at all. In rev-vdW-DF2, 7 differences between them of over 0.2 eV (0.61 on average) were 25% off, and 100% had the right sign. So rev-vdW-DF2 missed our pass mark (0.2 eV and 25%, with differences under 50% off and 85% right in sign). Trends between faces are barely tested. No measured case had a halogen, a precursor or a large ligand, or was on Mo or a compound.", "Against the 7 densest layers seen in vacuum on Ru and Rh, the mean absolute error was 0.10 of a layer (17% of the mean size) in rev-vdW-DF2, 0.14 (23%) in r²SCAN+rVV10, 0.10 (17%) in optB88-vdW and 0.08 (14%) in RPBE. Ours end where one more molecule binds by under 30 kT, partly at assumed temperatures, and Cl's and Br's were 56% and 31% too dense in rev-vdW-DF2, though slow sticking may limit the measured ones. Against 2 measured falls of binding with coverage on Ru, the mean absolute error was 0.18 eV (41% of the mean size) in rev-vdW-DF2, 0.15 (34%) in r²SCAN+rVV10, 0.18 (40%) in optB88-vdW and 0.07 (16%) in RPBE. So rev-vdW-DF2 met our pass mark (20% in the layers, and 0.2 eV and 50% in the falls). No measured case was of a large ligand, or on Mo or a compound.", "For 42 random fragments and faces, a search twice as long from another seed differed by 0.010 eV a copy on average over 216 counts (4% of their mean change with coverage), and 0.24 at worst, where no atom of the slab had moved by over 0.8 Å. Where one had, it was 0.037 eV a copy on average over 69 counts (11% of their mean change with coverage), and 0.23 at worst.", "In 54 random cases with no spin in the narrower cells, VASP's r²SCAN+rVV10 gave the changes in a copy's mean energy with coverage within 0.011 eV of this program's on average (2.4% of their mean size), and 0.05 eV at worst."], "search": "At each count the learned potential PET-MAD began 64 to 112 relaxations, of ordered and random arrangements and of changes to the lowest. Another learned potential also ranked the lowest, with short anneals. DFT relaxed up to 4 of each count, and a lower one may exist.", "reaction": "NH3(g) → NH2* + 0.5 H2(g)", "how_to_read": "A further copy's energy is the mean for those added since the row before. Structures have z from the clean slab's highest atom. Distances between copies leave out H. Only the last listed copy vibrates, with everything else still, and it needn't be a typical one.", "clean_face_in_rev-vdW-DF2": {"sides_Å": [[12.19, 0.0], [-4.06, 11.23]], "repeats_of_its_smallest_cell": 12, "work_function_eV": 4.29, "highest_atoms_Å": "Ti 6.10 0.00 -1.32; Ti 2.03 0.00 -1.32; Ti 10.16 0.00 -1.32; Ti 6.09 2.81 -1.32; Ti 2.03 2.81 -1.32; Ti 10.16 2.81 -1.32; Ti 6.09 5.62 -1.32; Ti 2.03 5.62 -1.32; Ti -2.03 5.62 -1.32; Ti 6.09 8.43 -1.32; Ti 2.03 8.43 -1.32; Ti -2.03 8.42 -1.32; Al 8.13 1.40 0.00; Al 4.06 1.40 0.00; Al 0.00 1.40 0.00; Al 8.13 4.21 0.00; Al 4.06 4.21 0.00; Al 0.00 4.21 0.00; Al 8.13 7.02 0.00; Al 4.06 7.02 0.00; Al 0.00 7.02 0.00; Al 8.13 9.83 0.00; Al 4.06 9.83 0.00; Al 0.00 9.83 0.00"}, "layers": [{"copies": 1, "per_nm²": 0.7, "each_further_copy_eV": {"rev-vdW-DF2": -1.01, "r²SCAN+rVV10": -1.05, "optB88-vdW": -1.07, "RPBE": -0.6, "range": "0.47 eV, 50% of their mean size (0.06 eV without RPBE)", "signs": "agree"}, "in_rev-vdW-DF2": {"copies_by_their_bonds": {"N to 2 Al": 1}, "bonds_to_the_slab_Å": {"N–Al": "1.98"}, "mean_bader_charge_e": -0.9, "work_function_eV": 3.96, "largest_move_of_a_slab_atom_Å": 0.13, "the_last_copy's_wavenumbers_cm-1": "131 350 422 551 784 787 1484 3314 3400", "structure_Å": "N 8.13 8.42 1.39; H 7.30 8.42 1.99; H 8.97 8.43 1.99"}}, {"copies": 4, "per_nm²": 2.9, "each_further_copy_eV": {"rev-vdW-DF2": -0.87, "r²SCAN+rVV10": -0.9, "optB88-vdW": -0.94, "RPBE": -0.39, "range": "0.55 eV, 71% of their mean size (0.07 eV without RPBE)", "signs": "agree"}, "mean_of_all_copies_eV": {"rev-vdW-DF2": -0.91, "r²SCAN+rVV10": -0.94, "optB88-vdW": -0.97, "RPBE": -0.44}, "in_rev-vdW-DF2": {"copies_by_their_bonds": {"N to 2 Al": 3, "N to 1 Al and 2 Ti": 1}, "bonds_to_the_slab_Å": {"N–Al": "1.94 to 2.01", "N–Ti": "2.26 to 2.36"}, "to_the_nearest_other_copy_Å": "2.80 to 5.11", "mean_bader_charge_e": -0.9, "work_function_eV": 3.25, "largest_move_of_a_slab_atom_Å": 0.77, "the_last_copy_is_bonded": "N to 1 Al and 2 Ti", "the_last_copy's_wavenumbers_cm-1": "272 316 366 466 748 870 1426 2939 3182", "structure_Å": "N 0.57 2.56 1.59; H -0.07 2.56 2.40; H 1.50 2.29 1.93; N 8.05 0.03 1.38; H 8.86 0.04 2.02; H 7.20 0.01 1.95; N 0.55 5.92 1.61; H 1.48 6.21 1.95; H -0.09 5.93 2.41; N 10.79 4.25 0.49; H 10.36 3.36 0.84; H 10.29 4.96 1.04"}}, {"copies": 6, "per_nm²": 4.4, "each_further_copy_eV": {"rev-vdW-DF2": -0.78, "r²SCAN+rVV10": -0.8, "optB88-vdW": -0.85, "RPBE": -0.26, "range": "0.59 eV, 88% of their mean size (0.07 eV without RPBE)", "signs": "agree"}, "mean_of_all_copies_eV": {"rev-vdW-DF2": -0.86, "r²SCAN+rVV10": -0.89, "optB88-vdW": -0.93, "RPBE": -0.38}, "in_rev-vdW-DF2": {"copies_by_their_bonds": {"N to 2 Al": 4, "N to 1 Al and 2 Ti": 2}, "bonds_to_the_slab_Å": {"N–Al": "1.94 to 2.02", "N–Ti": "2.26 to 2.37"}, "to_the_nearest_other_copy_Å": "2.81", "mean_bader_charge_e": -0.9, "work_function_eV": 2.93, "largest_move_of_a_slab_atom_Å": 0.76, "the_last_copy_is_bonded": "N to 1 Al and 2 Ti", "the_last_copy's_wavenumbers_cm-1": "270 321 391 470 740 871 1438 2902 3211", "structure_Å": "N 0.59 2.52 1.55; H -0.03 2.50 2.37; H 1.53 2.26 1.87; N 7.54 0.28 1.55; H 8.16 0.30 2.37; H 6.60 0.55 1.87; N 0.53 5.86 1.69; H 1.46 6.06 2.09; H -0.15 5.87 2.45; N 10.79 4.20 0.50; H 10.36 3.29 0.82; H 10.27 4.89 1.07; N 3.53 8.18 1.68; H 2.61 7.98 2.09; H 4.21 8.17 2.45; N 5.47 9.84 0.50; H 5.89 10.75 0.82; H 5.98 9.15 1.07"}}, {"copies": 8, "per_nm²": 5.8, "mean_of_all_copies_eV": {"rev-vdW-DF2": -0.83, "r²SCAN+rVV10": -0.86, "optB88-vdW": -0.9, "RPBE": -0.41}, "in_rev-vdW-DF2": {"copies_by_their_bonds": {"N to 2 Al": 6, "H to 1 Ti; N to 1 Al and 2 Ti": 1, "N to 1 Al": 1}, "bonds_to_the_slab_Å": {"H–Ti": "2.03", "N–Al": "1.85 to 2.02", "N–Ti": "2.18 to 2.31"}, "to_the_nearest_other_copy_Å": "2.84 to 4.14", "mean_bader_charge_e": -0.92, "work_function_eV": 2.68, "largest_move_of_a_slab_atom_Å": 0.87, "the_last_copy_is_bonded": "N to 2 Al", "the_last_copy's_wavenumbers_cm-1": "166 305 398 533 714 759 1476 3286 3381", "structure_Å": "N 8.52 0.19 1.56; H 9.46 0.38 1.94; H 7.85 0.21 2.35; N 4.11 2.80 1.44; H 5.01 2.79 1.94; H 3.35 2.83 2.13; N -0.06 5.76 1.41; H 0.77 5.79 2.02; H -0.90 5.74 1.99; N -0.03 2.69 1.46; H -0.90 2.71 2.00; H 0.76 2.67 2.11; N 4.37 8.15 1.67; H 3.61 8.14 2.37; H 5.23 7.90 2.15; N 2.43 9.82 0.39; H 2.15 10.84 0.61; H 1.86 9.37 1.14; N -0.09 9.68 2.24; H -0.17 8.81 2.77; H -0.07 10.46 2.89; N 8.20 8.41 1.48; H 9.09 8.41 2.01; H 7.43 8.44 2.16"}}, {"copies": 12, "per_nm²": 8.8, "mean_of_all_copies_eV": {"rev-vdW-DF2": -0.75, "r²SCAN+rVV10": -0.78, "optB88-vdW": -0.83, "RPBE": -0.29}, "in_rev-vdW-DF2": {"copies_by_their_bonds": {"N to 2 Al": 9, "H to 1 Ti; N to 1 Al and 2 Ti": 2, "N to 1 Al": 1}, "bonds_to_the_slab_Å": {"H–Ti": "2.04 to 2.08", "N–Al": "1.85 to 2.13", "N–Ti": "2.16 to 2.37"}, "to_the_nearest_other_copy_Å": "2.77 to 3.25", "mean_bader_charge_e": -0.92, "work_function_eV": 2.3, "largest_move_of_a_slab_atom_Å": 0.81, "the_last_copy_is_bonded": "N to 2 Al", "the_last_copy's_wavenumbers_cm-1": "178 322 399 542 682 703 1479 3280 3398", "structure_Å": "N 0.14 8.11 1.56; H -0.62 8.08 2.26; H 1.02 8.10 2.08; N 3.96 2.81 1.47; H 3.07 2.85 2.00; H 4.72 2.81 2.16; N 3.88 5.75 1.51; H 4.60 5.74 2.26; H 2.96 5.69 1.98; N 7.85 2.43 1.69; H 6.98 2.20 2.19; H 8.62 2.40 2.38; N 7.73 5.61 1.56; H 8.38 5.60 2.36; H 6.80 5.84 1.93; N 8.60 8.42 1.56; H 7.96 8.43 2.36; H 9.53 8.18 1.91; N 0.11 11.12 1.49; H 1.01 11.15 1.98; H -0.64 11.12 2.20; N 3.96 8.78 1.66; H 3.18 8.71 2.32; H 4.81 8.89 2.22; N 6.56 9.90 0.40; H 6.03 10.46 1.08; H 6.30 8.89 0.62; N 0.28 4.15 2.23; H 0.07 4.97 2.81; H 0.24 3.31 2.80; N 9.79 4.12 0.40; H 10.06 5.13 0.61; H 10.34 3.64 1.13; N 0.34 0.38 1.68; H 1.22 0.63 2.16; H -0.41 0.40 2.39"}}, {"copies": 14, "per_nm²": 10.2, "mean_of_all_copies_eV": {"rev-vdW-DF2": -0.7, "r²SCAN+rVV10": -0.74, "optB88-vdW": -0.77, "RPBE": -0.2}, "in_rev-vdW-DF2": {"copies_by_their_bonds": {"N to 2 Al": 8, "H to 1 Ti; N to 1 Al and 2 Ti": 3, "N to 1 Al": 2, "H to 1 Ti; N to 2 Al and 2 Ti": 1}, "bonds_to_the_slab_Å": {"H–Ti": "1.97 to 2.01", "N–Al": "1.88 to 2.40", "N–Ti": "2.15 to 2.39"}, "to_the_nearest_other_copy_Å": "2.74 to 2.96", "mean_bader_charge_e": -0.92, "work_function_eV": 2.22, "largest_move_of_a_slab_atom_Å": 0.68, "the_last_copy_is_bonded": "H to 1 Ti; N to 2 Al and 2 Ti", "the_last_copy's_wavenumbers_cm-1": "278 336 351 600 760 869 1596 2440 3313", "structure_Å": "N 4.49 5.68 1.56; H 5.45 5.85 1.89; H 3.89 5.65 2.40; N 7.74 0.39 1.69; H 8.45 0.42 2.43; H 6.83 0.53 2.14; N 7.97 4.32 2.17; H 8.00 3.50 2.78; H 7.79 5.15 2.75; N 0.15 9.71 2.15; H 0.30 8.86 2.70; H 0.15 10.52 2.78; N 0.14 2.87 1.55; H -0.65 2.86 2.20; H 0.98 2.70 2.12; N -2.16 9.79 0.38; H -1.64 9.41 1.20; H -1.92 10.84 0.57; N 12.02 -0.01 1.49; H 12.80 0.01 2.17; H 11.18 0.22 2.03; N 10.29 4.28 0.39; H 10.07 3.22 0.56; H 9.77 4.63 1.21; N 0.09 6.02 1.71; H 0.93 6.17 2.28; H -0.72 6.09 2.33; N 3.55 8.46 1.52; H 2.60 8.29 1.86; H 4.16 8.48 2.35; N 8.03 8.09 1.71; H 8.83 8.03 2.35; H 7.18 7.96 2.27; N 5.61 9.89 0.39; H 5.93 10.19 1.31; H 5.67 8.81 0.50; N 4.45 2.55 1.61; H 3.76 2.53 2.38; H 5.38 2.47 2.04; N 2.41 4.20 0.41; H 2.23 4.51 1.38; H 2.27 3.13 0.53"}}, {"copies": 18, "per_nm²": 13.1, "mean_of_all_copies_eV": {"rev-vdW-DF2": -0.56, "r²SCAN+rVV10": -0.59, "optB88-vdW": -0.64, "RPBE": -0.02}, "in_rev-vdW-DF2": {"copies_by_their_bonds": {"N to 2 Al": 7, "H to 1 Ti; N to 1 Al and 2 Ti": 5, "N to 1 Al": 5, "N to 1 Al and 2 Ti": 1}, "bonds_to_the_slab_Å": {"H–Ti": "1.92 to 2.03", "N–Al": "1.89 to 2.13", "N–Ti": "2.12 to 2.52"}, "to_the_nearest_other_copy_Å": "2.65 to 3.01", "mean_bader_charge_e": -0.87, "work_function_eV": 2.44, "largest_move_of_a_slab_atom_Å": 1.63, "the_last_copy_is_bonded": "N to 1 Al", "the_last_copy's_wavenumbers_cm-1": "190 253 443 467 581 645 1506 3368 3452", "structure_Å": "N 9.27 1.19 0.47; H 9.88 0.95 1.28; H 9.44 2.24 0.51; N -2.06 9.98 0.30; H -1.57 9.05 0.44; H -1.94 10.31 1.27; N 5.46 9.77 0.40; H 5.78 8.77 0.55; H 5.85 10.19 1.25; N 0.27 9.98 2.18; H -0.23 9.19 2.61; H -0.12 10.84 2.59; N 4.55 4.98 2.03; H 5.32 4.70 2.64; H 3.70 4.96 2.61; N 8.01 5.72 1.68; H 8.86 5.70 2.26; H 7.24 5.60 2.34; N 0.17 3.97 2.04; H 0.44 4.76 2.63; H -0.29 3.27 2.62; N 3.42 7.86 1.31; H 2.67 7.37 0.78; H 3.03 8.01 2.25; N 5.41 1.62 2.07; H 5.24 2.55 2.47; H 5.26 0.95 2.83; N -0.05 0.98 1.91; H -0.17 0.04 2.30; H 0.43 1.55 2.60; N 7.42 -0.40 2.00; H 8.19 -0.48 2.68; H 6.54 -0.65 2.48; N 2.47 4.34 0.32; H 2.20 5.37 0.48; H 1.94 3.99 1.15; N 2.65 1.47 0.58; H 2.38 2.37 1.00; H 2.17 0.83 1.23; N -2.33 7.07 0.28; H -2.10 6.01 0.45; H -1.87 7.38 1.16; N 7.93 2.93 1.96; H 8.87 2.87 2.39; H 7.31 3.29 2.70; N 5.72 7.64 2.86; H 4.99 7.90 3.53; H 6.47 7.24 3.42; N 7.97 8.84 1.58; H 8.77 8.86 2.23; H 7.11 8.78 2.16; N -0.18 7.07 2.03; H -0.55 6.22 2.47; H 0.52 7.46 2.66"}}, {"copies": 20, "per_nm²": 14.6, "mean_of_all_copies_eV": {"rev-vdW-DF2": -0.42, "r²SCAN+rVV10": -0.45, "optB88-vdW": -0.49, "RPBE": 0.15}, "in_rev-vdW-DF2": {"copies_by_their_bonds": {"H to 1 Ti; N to 1 Al and 2 Ti": 6, "N to 1 Al": 6, "N to 2 Al": 5, "H to 1 Ti; N to 2 Al and 2 Ti": 3}, "bonds_to_the_slab_Å": {"H–Ti": "1.94 to 2.15", "N–Al": "1.84 to 2.48", "N–Ti": "2.13 to 2.50"}, "to_the_nearest_other_copy_Å": "2.68 to 2.99", "mean_bader_charge_e": -0.9, "work_function_eV": 2.21, "largest_move_of_a_slab_atom_Å": 1.59, "the_last_copy_is_bonded": "H to 1 Ti; N to 2 Al and 2 Ti", "the_last_copy's_wavenumbers_cm-1": "200 371 400 630 701 910 1363 1623 3187", "structure_Å": "N 6.64 1.41 0.50; H 6.12 1.80 1.29; H 6.35 0.39 0.62; N 4.72 7.19 1.99; H 3.97 7.48 2.62; H 5.20 6.41 2.46; N 1.87 6.93 0.53; H 2.38 7.88 0.59; H 2.45 6.36 1.17; N 3.99 1.21 1.93; H 4.18 2.03 2.51; H 4.45 0.42 2.39; N 7.71 10.85 2.01; H 8.50 10.88 2.66; H 6.87 10.72 2.59; N 7.81 7.83 1.58; H 8.50 7.71 2.35; H 6.88 7.68 2.00; N 0.16 5.78 2.61; H 1.05 5.68 3.12; H -0.57 5.91 3.33; N -0.51 2.50 2.35; H 0.12 2.09 3.05; H -1.50 2.38 2.69; N -2.37 9.63 0.59; H -2.03 10.59 0.79; H -1.98 9.14 1.40; N 10.50 4.34 0.55; H 10.18 3.28 0.56; H 9.78 4.64 1.31; N 1.18 4.18 0.29; H 0.57 4.85 -0.31; H 1.92 4.62 0.88; N 5.99 4.05 0.43; H 6.09 3.82 1.43; H 6.03 5.15 0.51; N 1.40 1.32 0.56; H 2.01 1.06 1.36; H 1.55 2.35 0.64; N 3.38 4.35 1.92; H 3.09 3.54 2.48; H 3.86 5.01 2.54; N 8.29 4.57 2.04; H 7.84 5.36 2.50; H 8.44 3.82 2.72; N -1.43 7.11 0.57; H -1.47 6.07 0.57; H -2.17 7.30 1.26; N 0.42 9.13 1.84; H 1.41 9.36 2.12; H -0.21 9.55 2.54; N 3.38 9.86 2.07; H 4.02 9.43 2.75; H 3.25 10.82 2.41; N 8.89 1.58 2.45; H 8.06 1.85 2.99; H 9.19 0.70 2.87; N 5.89 9.55 0.37; H 5.74 10.70 0.57; H 5.67 9.18 1.31"}}, {"copies": 22, "per_nm²": 16.1, "mean_of_all_copies_eV": {"rev-vdW-DF2": -0.35, "r²SCAN+rVV10": -0.39, "optB88-vdW": -0.41, "RPBE": 0.25}, "in_rev-vdW-DF2": {"copies_by_their_bonds": {"N to 2 Al": 9, "H to 1 Ti; N to 2 Al and 2 Ti": 4, "N to 1 Al": 4, "H to 1 Ti; N to 1 Al and 2 Ti": 2, "N to 1 Al and 2 Ti": 2, "N to 2 Al and 2 Ti": 1}, "bonds_to_the_slab_Å": {"H–Ti": "1.91 to 2.10", "N–Al": "1.88 to 2.24", "N–Ti": "2.10 to 2.51"}, "to_the_nearest_other_copy_Å": "2.59 to 2.81", "mean_bader_charge_e": -0.92, "work_function_eV": 2.27, "largest_move_of_a_slab_atom_Å": 1.76, "the_last_copy_is_bonded": "N to 2 Al and 2 Ti", "the_last_copy's_wavenumbers_cm-1": "306 367 444 660 809 1013 1566 2954 3181", "structure_Å": "N -0.14 8.18 1.46; H -1.01 8.29 2.00; H 0.60 8.24 2.17; N 3.83 8.29 1.75; H 3.04 8.03 2.36; H 4.61 8.37 2.42; N 1.98 6.96 0.28; H 1.98 8.04 0.45; H 1.84 6.59 1.23; N 0.02 10.97 1.54; H -0.68 10.77 2.27; H 0.93 10.94 2.04; N 5.78 1.36 0.23; H 6.02 0.31 0.41; H 6.13 1.70 1.16; N 7.10 -0.51 2.44; H 7.20 -1.07 3.28; H 6.88 0.45 2.71; N 5.59 9.91 0.55; H 5.77 10.20 1.52; H 5.61 8.85 0.62; N -2.47 9.75 0.39; H -2.28 8.73 0.52; H -2.07 10.12 1.26; N 7.68 2.24 1.91; H 7.80 3.24 2.07; H 8.11 1.76 2.70; N 3.79 5.49 1.76; H 2.96 5.55 2.36; H 4.61 5.50 2.39; N 0.35 5.40 2.56; H 0.18 6.35 2.89; H 0.43 4.83 3.41; N -2.74 6.78 0.02; H -2.49 6.98 1.00; H -3.65 7.26 -0.23; N 3.77 2.63 1.78; H 4.59 2.66 2.39; H 2.97 2.62 2.41; N 9.99 1.49 0.43; H 9.79 1.28 1.42; H 9.93 2.59 0.49; N 1.83 4.17 0.21; H 1.58 4.52 1.16; H 0.88 4.13 -0.27; N 7.64 8.37 1.81; H 8.54 8.20 2.28; H 7.05 8.73 2.58; N -0.31 -0.02 1.89; H -1.13 0.06 2.51; H 0.48 -0.11 2.54; N 5.71 3.95 0.34; H 6.07 3.48 1.18; H 6.34 4.85 0.49; N 9.47 4.79 2.00; H 9.32 3.95 2.58; H 9.18 5.56 2.62; N 6.58 5.99 2.86; H 6.52 5.00 3.09; H 6.75 6.51 3.72; N -0.31 2.86 1.75; H -0.94 2.50 2.49; H 0.57 2.99 2.26; N 1.77 1.26 0.54; H 1.82 2.30 0.67; H 1.88 0.90 1.50"}}, {"copies": 24, "per_nm²": 17.5, "mean_of_all_copies_eV": {"rev-vdW-DF2": -0.06, "r²SCAN+rVV10": -0.1, "optB88-vdW": -0.12, "RPBE": 0.56}, "in_rev-vdW-DF2": {"copies_by_their_bonds": {"N to 1 Al and 1 Ti": 6, "H to 1 Ti; N to 2 Al and 2 Ti": 6, "N to 1 Al": 6, "N to 2 Al": 6}, "bonds_to_the_slab_Å": {"H–Ti": "2.09", "N–Al": "1.93 to 2.15", "N–Ti": "2.21 to 2.43"}, "to_the_nearest_other_copy_Å": "2.53 to 2.62", "mean_bader_charge_e": -0.85, "work_function_eV": 2.41, "largest_move_of_a_slab_atom_Å": 0.72, "the_last_copy_is_bonded": "N to 2 Al", "the_last_copy's_wavenumbers_cm-1": "344 370 463 633 727 776 1543 3305 3401", "structure_Å": "N 6.62 4.77 0.85; H 6.86 5.36 1.66; H 5.98 4.10 1.27; N 6.44 1.64 0.46; H 6.21 1.40 1.46; H 6.47 2.68 0.45; N 10.68 4.77 0.85; H 10.92 5.36 1.66; H 10.04 4.10 1.27; N 8.69 0.59 2.43; H 8.79 -0.40 2.68; H 8.22 1.04 3.22; N 8.69 6.20 2.43; H 8.79 5.22 2.68; H 8.22 6.66 3.22; N 0.38 3.06 1.61; H 1.14 2.88 2.27; H -0.43 3.26 2.21; N 4.44 3.07 1.61; H 5.20 2.89 2.27; H 3.64 3.26 2.21; N 2.55 10.38 0.85; H 2.79 10.98 1.66; H 1.92 9.71 1.27; N 6.62 10.38 0.85; H 6.86 10.98 1.66; H 5.98 9.71 1.27; N 0.56 0.59 2.43; H 0.66 -0.40 2.68; H 0.09 1.04 3.22; N -1.69 7.26 0.46; H -1.92 7.02 1.46; H -1.66 8.30 0.45; N 0.56 6.20 2.43; H 0.66 5.22 2.68; H 0.09 6.65 3.22; N 6.44 7.26 0.46; H 6.21 7.02 1.46; H 6.47 8.30 0.45; N 4.63 0.59 2.44; H 4.73 -0.40 2.68; H 4.16 1.04 3.22; N 4.63 6.20 2.44; H 4.73 5.22 2.68; H 4.16 6.66 3.22; N 4.44 8.68 1.61; H 5.20 8.50 2.27; H 3.64 8.88 2.21; N 8.50 8.68 1.61; H 9.27 8.50 2.27; H 7.70 8.88 2.21; N 2.37 1.64 0.46; H 2.15 1.40 1.46; H 2.40 2.68 0.45; N 2.55 4.77 0.85; H 2.79 5.36 1.66; H 1.92 4.10 1.27; N 0.38 8.68 1.61; H 1.14 8.50 2.27; H -0.43 8.88 2.21; N -1.51 10.38 0.85; H -1.27 10.98 1.66; H -2.14 9.71 1.27; N 2.37 7.26 0.46; H 2.15 7.02 1.46; H 2.40 8.30 0.45; N 10.50 1.64 0.46; H 10.28 1.40 1.46; H 10.53 2.68 0.45; N 8.50 3.07 1.61; H 9.27 2.88 2.27; H 7.70 3.26 2.21"}}], "denser_layers": "With 25 copies PET-MAD's relaxations left no such layer: two copies came within bonding distance (22 starts); a copy broke up (7 starts); one of the slab's atoms left its site (3 starts). DFT didn't try that count. Beyond 22 in the cell further copies bind over 3.5 eV more weakly than a lone one in rev-vdW-DF2, so those rows are forced packings. A real layer may saturate well before that, or take up more by rebuilding the face further.", "unevenness": "In rev-vdW-DF2 these counts lie above patches of a thinner and a denser layer: 20 (0.47 eV a cell). Either the copies gather into islands, or the denser layer rebuilds the face, or the cell or the search missed a lower arrangement.", "lower_structures": ["In rev-vdW-DF2, with 18 in the cell, a start in which one of the slab's atoms left its site ended 0.49 eV a cell lower, so that layer is at best metastable.", "In rev-vdW-DF2, with 20 in the cell, a start in which a copy broke up ended 3.88 eV a cell lower, so that layer is at best metastable.", "In rev-vdW-DF2, with 22 in the cell, a start in which a copy broke up ended 3.36 eV a cell lower, so that layer is at best metastable.", "In rev-vdW-DF2, with 24 in the cell, a start in which a copy broke up ended 9.74 eV a cell lower, so that layer is at best metastable."], "whether_the_methods_agree_on_further_copies": {"margin_eV": 0.05, "on_each_member's_sign": {"agree": 3, "disagree": 0}, "on_each_pair's_order": {"agree": 3, "disagree": 0}}, "doubts": ["Some of these results are doubtful; see the notes after them."], "notes_on_the_results": {"doubts": ["With 8, 12, 18, 20, 22 in the cell, atoms of the slab move by up to 1.8 Å, which the listed structures don't show. So those energies include a lifting of atoms or a rebuilding of the face, which wasn't searched for itself. They can lie several eV a cell above the lowest, so no further copy's energy is listed between such a row and the next."]}, "run_times": ["a search for a fragment's layers with the learned potential PET-MAD (168 atoms): 8,570 s on 16 vCPUs (AMD EPYC).", "anneals by molecular dynamics, and relaxations with a learned potential, and not DFT, 10 runs (87 to 156 atoms): 109 to 141 s each on one shared H100.", "relaxations with a learned potential, and not DFT, 10 runs (87 to 156 atoms): 1 to 6 s each on one shared H100.", "rev-vdW-DF2 relaxation of a slab in our DFT code, 40 runs (84 to 156 atoms): 24 to 1,013 s each on 16 vCPUs (AMD EPYC, Intel Xeon).", "rev-vdW-DF2 single point on a slab in our DFT code, with a search for lower electronic states, 12 runs (84 to 156 atoms): 22 to 515 s each on 16 vCPUs (AMD EPYC).", "r²SCAN+rVV10 single point on a slab in our DFT code, with a search for lower electronic states, 11 runs (84 to 156 atoms): 85 to 384 s each on 16 vCPUs (AMD EPYC, Intel Xeon).", "optB88-vdW single point on a slab in our DFT code, with a search for lower electronic states, 11 runs (84 to 156 atoms): 35 to 80 s each on 16 vCPUs (AMD EPYC).", "RPBE single point on a slab in our DFT code, with a search for lower electronic states, 11 runs (84 to 156 atoms): 26 to 83 s each on 16 vCPUs (AMD EPYC).", "rev-vdW-DF2 force constants of an adsorbate by finite differences in our DFT code, 10 runs (87 to 156 atoms): 261 to 409 s each on 16 vCPUs (AMD EPYC, Intel Xeon)."]}